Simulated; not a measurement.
{"material": "amorphous SiO₂/largely crystalline HfO₂ with an oxide layer of 75% Ag and 25% C", "family": "dipole layers between amorphous silica and largely crystalline hafnia", "design": {"dopant": "C", "codopant": "Ag", "share": 75}, "added_cations_1e14_per_cm2": {"Ag": 5.44, "C": 1.81}, "method": "Learned potentials made this structure. NEP89 quenched the two films, and PET-MAD relaxed them, and then, with every mass set to 25 u, melted the middle of the stack at 5000 K, held it at 3200 K for 4.5 ps, cooled it to 1400 K in 9 ps and then to 100 K, and relaxed it. r²SCAN at 500 eV (PAW, Γ point, dipole correction) then relaxed it for up to 12 steps, towards 0.12 eV/Å. Atoms tagged 0 stayed where the potentials put them, and those tagged 2 moved as one body. The undoped stacks' and crystalline oxides' values were calculated beforehand in the DFT code, with the same PAW files. A threshold shift is the vacuum step of a blank, which is the same stack with a layer of HfO₂, less this stack's. In trials with C alone, no chain of bonds joined the silica to the hafnia in 12 of 16 cells. The shift of such a cell is that of two separate faces with the oxide between them, and not of a bonded gate stack. About half of the carbon was free CO₂.", "check_against_measurements": "This method missed its check: for six elements, differences between mean shifts were 0.32 V off, where 0.25 was allowed and predicting no change gives 0.44. That supports a large change's direction, and not its size. The other quantities are unchecked. No measured shift was compared for Ag. No measured shift was compared for C.", "limits": "There is no silicon channel, gate metal or fixed charge, and the layer was put at the interface by hand. The potentials have no explicit long-range electrostatics. PET-MAD's energies favour large dipoles more than r²SCAN's do, so it probably exaggerates differences between layers. The slab's free faces can set its gap. The melt's height is fixed by an assumed volume for each oxide, which the added thickness mostly repeats.", "note": "This is one small glass. Its step scatters from glass to glass by 0.6 to 1.2 V, depending on the layer, so only the mean of many is a prediction. A state's shares are as the DFT code divides it among the atoms, and another division would give other shares.", "zero_of_the_shifts": "The blank only adds HfO₂ to HfO₂, which should shift nothing, yet its vacuum step lies 0.26 ± 0.05 V from that of the stack with no layer, for an unknown cause. So the zero of these shifts is unsure by about that much, and those from the blank were mostly more negative than the measured ones.", "threshold_shift_of_all_cells_V": {"mean": -0.906, "standard_error": 0.093, "cells": 125, "mean_from_the_stack_with_no_layer": -0.631}, "r2SCAN": {"vacuum_step_hafnia_less_silica_eV": 0.053, "slab_gap_eV": 2.786, "highest_filled_state_shares": {"Si": 0.01, "O": 0.32, "Hf": 0.01, "C": 0.0, "Ag": 0.66}, "lowest_empty_state_shares": {"Si": 0.05, "O": 0.46, "Hf": 0.04, "C": 0.02, "Ag": 0.44}, "threshold_shift_V": -2.195, "largest_force_left_eV_per_angstrom": 0.104, "dopants": {"Ag": {"effective_coordination_number": 2.15, "oxygen_bond_angstrom": 2.145, "share_of_its_oxygens_on_Si": 0.55, "share_of_its_oxygens_on_Hf": 0.64}, "C": {"effective_coordination_number": 2.3, "oxygen_bond_angstrom": 1.214, "share_of_its_oxygens_on_Si": 0.4, "share_of_its_oxygens_on_Hf": 0.0}}, "Si_O_Si_bridges": 40, "oxygens_on_one_Si": 16, "O_O_bonds": 0}, "structure_from_the_learned_potentials": {"cell_angstrom": [10.5, 10.5, 29.0], "elements": "Si Si O O O Si O Si Si O O Si O O Si O O O O O O Si O O Si Si Si Si O O O Si O O O O Si O Si O O O O O Si O O O Si O O Si O Si O O Si O O O Si O Si O O O O O Si O Si O Hf O Hf O O O O O O O O O Hf Hf Hf Hf O O O O O O O Hf Hf Hf O O O O O Hf Hf O O O O Hf O Hf O O O Hf O Hf Hf O Hf O O Hf O O O O Hf Hf Hf O Hf O O O O O Hf O Hf O O O O C Ag Ag Ag O O O Ag C O Ag Ag O O", "tags": "110100111011100001001011010000100110001000000011011111000101111100111011111111111121212121222112112221222221222212122122121212212121112121111222111111111111111", "positions_angstrom": [[9.098, 6.602, 11.936], [5.746, 7.55, 9.539], [6.332, 1.3, 5.217], [2.422, 5.685, 12.833], [5.314, 8.679, 8.425], [4.929, 1.329, 6.071], [6.839, 1.706, 10.058], [7.709, 4.278, 10.521], [3.255, 3.871, 15.677], [9.841, 3.925, 6.944], [4.189, 2.407, 10.298], [8.268, 1.546, 10.91], [1.001, 3.631, 11.496], [1.359, 10.039, 5.464], [8.41, 9.022, 7.411], [3.289, 8.158, 5.644], [5.456, 6.79, 6.44], [6.09, 4.166, 10.71], [3.045, 9.826, 7.657], [9.927, 9.384, 6.982], [4.511, 6.639, 10.043], [8.284, 3.799, 7.406], [1.862, 1.272, 10.659], [0.807, 2.343, 17.79], [10.483, 0.13, 6.109], [8.491, 5.07, 17.909], [7.74, 1.018, 5.992], [6.879, 6.454, 7.135], [4.402, 2.863, 6.151], [0.426, 1.409, 6.979], [3.862, 0.762, 12.371], [3.821, 6.833, 6.423], [3.861, 0.31, 5.381], [4.32, 4.866, 14.943], [0.042, 10.39, 18.389], [8.003, 7.577, 6.806], [0.567, 2.962, 7.37], [3.082, 6.84, 7.901], [0.696, 2.395, 10.47], [7.867, 2.301, 6.978], [8.279, 9.181, 9.003], [9.19, 0.723, 5.238], [6.716, 6.516, 8.754], [3.444, 5.372, 5.797], [4.472, 10.071, 8.43], [1.948, 3.514, 6.796], [8.216, 5.72, 10.924], [4.079, 10.36, 9.969], [2.856, 9.693, 6.026], [8.401, 6.624, 13.376], [8.033, 10.49, 11.394], [3.426, 5.814, 9.124], [6.556, 8.298, 10.747], [10.21, 1.173, 17.42], [8.104, 3.951, 8.998], [0.556, 2.949, 8.988], [3.469, 4.04, 6.746], [10.02, 2.26, 13.894], [7.447, 10.14, 6.773], [7.866, 6.488, 18.512], [5.692, 2.613, 10.816], [9.858, 1.468, 10.609], [1.502, 5.221, 11.604], [0.13, 6.105, 11.807], [3.98, 4.497, 8.251], [5.157, 0.792, 7.604], [2.202, 5.485, 10.132], [8.277, 3.093, 11.529], [3.427, 1.067, 10.809], [7.414, 4.981, 6.71], [8.004, 9.066, 10.601], [9.142, 8.156, 11.343], [7.658, 1.996, 19.479], [3.433, 6.991, 16.728], [4.57, 8.755, 16.476], [8.692, 1.744, 17.643], [4.1, 8.825, 18.549], [5.665, 0.192, 13.579], [4.791, 5.468, 19.181], [3.793, 3.425, 17.193], [1.964, 4.853, 15.602], [7.185, 0.065, 19.163], [2.376, 9.387, 23.774], [5.813, 2.81, 20.106], [2.374, 2.703, 22.249], [3.993, 3.512, 19.217], [5.873, 7.952, 22.254], [0.707, 9.023, 19.699], [4.124, 6.549, 21.768], [5.0, 0.267, 16.197], [9.376, 9.384, 23.779], [7.624, 9.071, 21.962], [2.373, 1.327, 23.721], [9.448, 2.686, 20.126], [2.315, 7.817, 20.248], [4.126, 0.038, 23.346], [2.901, 6.523, 14.677], [7.73, 8.676, 18.621], [2.374, 6.578, 23.724], [0.624, 9.071, 21.959], [0.627, 6.55, 21.767], [6.416, 8.458, 17.068], [0.624, 3.821, 21.956], [5.874, 2.704, 22.249], [7.625, 0.037, 23.347], [2.372, 4.136, 23.775], [7.623, 6.551, 21.768], [4.085, 1.369, 18.649], [4.123, 1.3, 21.765], [7.625, 5.287, 23.348], [0.627, 1.299, 21.763], [9.375, 2.703, 22.248], [1.218, 7.901, 18.058], [5.876, 4.132, 23.778], [6.254, 7.796, 20.032], [4.124, 5.287, 23.35], [7.626, 1.299, 21.764], [6.599, 5.848, 19.917], [0.625, 5.287, 23.346], [9.375, 6.574, 23.722], [3.401, 1.199, 16.699], [4.125, 3.821, 21.961], [2.248, 4.956, 18.953], [9.375, 7.953, 22.253], [1.275, 7.796, 14.988], [4.128, 9.074, 21.957], [9.374, 1.323, 23.717], [2.396, 2.799, 20.168], [2.376, 7.954, 22.252], [3.989, 10.304, 19.888], [0.625, 0.038, 23.345], [7.477, 4.121, 18.79], [3.004, 6.808, 18.669], [10.015, 4.918, 18.371], [5.874, 9.381, 23.783], [2.526, 9.933, 16.518], [9.375, 4.134, 23.776], [0.778, 0.392, 13.334], [0.622, 9.036, 16.489], [3.003, 2.376, 15.111], [0.68, 3.612, 19.339], [5.876, 1.321, 23.716], [7.625, 3.821, 21.959], [5.872, 6.572, 23.724], [10.465, 0.465, 15.986], [0.152, 1.311, 13.673], [6.314, 7.325, 13.753], [6.327, 5.017, 15.563], [10.348, 4.788, 15.622], [9.153, 8.604, 17.056], [2.158, 10.4, 20.082], [4.412, 7.875, 14.562], [8.67, 7.502, 15.328], [5.122, 0.943, 12.834], [9.331, 8.375, 20.077], [0.16, 8.536, 13.26], [7.177, 0.479, 16.495], [5.707, 2.083, 12.394], [8.302, 4.991, 16.312]]}, "structure_after_r2SCAN": {"cell_angstrom": [10.5, 10.5, 29.0], "elements": "Si Si O O O Si O Si Si O O Si O O Si O O O O O O Si O O Si Si Si Si O O O Si O O O O Si O Si O O O O O Si O O O Si O O Si O Si O O Si O O O Si O Si O O O O O Si O Si O Hf O Hf O O O O O O O O O Hf Hf Hf Hf O O O O O O O Hf Hf Hf O O O O O Hf Hf O O O O Hf O Hf O O O Hf O Hf Hf O Hf O O Hf O O O O Hf Hf Hf O Hf O O O O O Hf O Hf O O O O C Ag Ag Ag O O O Ag C O Ag Ag O O", "tags": "110100111011100001001011010000100110001000000011011111000101111100111011111111111121212121222112112221222221222212122122121212212121112121111222111111111111111", "positions_angstrom": [[9.232, 6.536, 11.895], [5.735, 7.539, 9.538], [6.332, 1.3, 5.217], [2.545, 5.138, 12.791], [5.314, 8.679, 8.425], [4.929, 1.329, 6.071], [6.809, 1.659, 10.032], [7.772, 4.198, 10.548], [3.431, 2.713, 15.671], [9.841, 3.925, 6.944], [4.176, 2.413, 10.298], [8.237, 1.446, 10.869], [0.842, 3.523, 11.461], [1.359, 10.039, 5.464], [8.41, 9.022, 7.411], [3.289, 8.158, 5.644], [5.456, 6.79, 6.44], [6.151, 4.125, 10.762], [3.045, 9.826, 7.657], [9.927, 9.384, 6.982], [4.494, 6.63, 10.037], [8.284, 3.799, 7.406], [1.836, 1.22, 10.627], [0.996, 1.137, 17.82], [10.483, 0.13, 6.109], [8.647, 3.798, 17.909], [7.74, 1.018, 5.992], [6.879, 6.454, 7.135], [4.402, 2.863, 6.151], [0.426, 1.409, 6.979], [3.819, 0.761, 12.351], [3.821, 6.833, 6.423], [3.861, 0.31, 5.381], [4.498, 3.683, 14.885], [0.314, 9.187, 18.435], [8.003, 7.577, 6.806], [0.567, 2.962, 7.37], [3.082, 6.84, 7.901], [0.628, 2.293, 10.425], [7.867, 2.301, 6.978], [8.279, 9.181, 9.003], [9.19, 0.723, 5.238], [6.716, 6.516, 8.754], [3.444, 5.372, 5.797], [4.472, 10.071, 8.43], [1.948, 3.514, 6.796], [8.395, 5.601, 10.892], [4.074, 10.367, 9.958], [2.856, 9.693, 6.026], [8.57, 6.399, 13.329], [8.002, 10.417, 11.396], [3.419, 5.798, 9.123], [6.549, 8.258, 10.744], [10.429, -0.053, 17.452], [8.104, 3.951, 8.998], [0.556, 2.949, 8.988], [3.469, 4.04, 6.746], [10.193, 1.459, 14.1], [7.447, 10.14, 6.773], [8.021, 5.198, 18.54], [5.688, 2.584, 10.82], [9.802, 1.345, 10.458], [1.532, 5.02, 11.574], [0.308, 6.111, 11.81], [3.98, 4.497, 8.251], [5.157, 0.792, 7.604], [2.216, 5.374, 10.111], [8.307, 2.97, 11.522], [3.407, 1.068, 10.796], [7.414, 4.981, 6.71], [8.012, 8.988, 10.606], [9.142, 8.057, 11.294], [7.829, 0.72, 19.511], [3.698, 5.774, 16.788], [4.793, 7.569, 16.612], [8.896, 0.486, 17.684], [4.319, 7.58, 18.651], [5.54, 0.23, 13.689], [4.972, 4.189, 19.202], [4.002, 2.245, 17.165], [2.167, 3.731, 15.585], [7.322, -1.201, 19.181], [2.546, 8.037, 23.799], [5.969, 1.504, 20.126], [2.544, 1.353, 22.274], [4.146, 2.245, 19.221], [6.044, 6.602, 22.28], [0.894, 7.745, 19.74], [4.294, 5.199, 21.794], [5.205, -0.93, 16.2], [9.546, 8.033, 23.804], [7.794, 7.721, 21.987], [2.544, -0.023, 23.746], [9.626, 1.387, 20.153], [2.46, 6.48, 20.28], [4.296, -1.312, 23.371], [3.131, 5.429, 14.764], [7.898, 7.394, 18.716], [2.545, 5.228, 23.749], [0.795, 7.72, 21.984], [0.798, 5.2, 21.793], [6.636, 7.215, 17.11], [0.794, 2.471, 21.981], [6.045, 1.354, 22.274], [7.796, -1.314, 23.372], [2.542, 2.786, 23.8], [7.793, 5.201, 21.793], [4.193, 0.143, 18.63], [4.294, -0.05, 21.79], [7.795, 3.937, 23.373], [0.797, -0.051, 21.788], [9.545, 1.353, 22.274], [1.455, 6.666, 18.096], [6.046, 2.782, 23.803], [6.435, 6.464, 20.072], [4.294, 3.937, 23.375], [7.796, -0.051, 21.789], [6.781, 4.521, 19.945], [0.796, 3.936, 23.372], [9.545, 5.224, 23.747], [3.585, 0.016, 16.667], [4.295, 2.471, 21.986], [2.431, 3.684, 18.953], [9.545, 6.603, 22.278], [1.489, 6.606, 15.12], [4.298, 7.723, 21.982], [9.545, -0.027, 23.742], [2.563, 1.528, 20.193], [2.546, 6.604, 22.277], [4.18, 9.106, 19.937], [0.796, -1.312, 23.37], [7.639, 2.817, 18.771], [3.228, 5.532, 18.73], [10.162, 3.643, 18.412], [6.044, 8.031, 23.808], [2.738, 8.743, 16.595], [9.546, 2.784, 23.801], [0.71, -0.373, 13.105], [0.828, 7.838, 16.593], [3.102, 1.23, 15.117], [0.845, 2.362, 19.401], [6.046, -0.029, 23.741], [7.796, 2.471, 21.984], [6.042, 5.222, 23.749], [10.672, -0.739, 16.001], [0.21, 0.521, 13.668], [6.48, 6.537, 13.824], [6.521, 3.841, 15.505], [10.565, 3.803, 15.734], [9.388, 7.387, 17.233], [2.369, 9.081, 20.181], [4.59, 6.824, 14.638], [8.837, 6.703, 15.379], [5.058, 0.938, 12.864], [9.514, 7.092, 20.109], [0.844, 7.881, 13.5], [7.193, -0.307, 16.593], [5.704, 2.025, 12.378], [8.476, 3.769, 16.309]]}, "run_times": ["melt and quench of 2 cells with the learned potential PET-MAD, 64 runs (159 atoms): 2,135 to 7,452 s each on 4 vCPUs (AMD EPYC, Intel Xeon).", "r²SCAN relaxation, 126 runs (159 atoms): 114 to 886 s each on 16 vCPUs (AMD EPYC, Intel Xeon).", "HSE06 single point, 4 runs (159 atoms): 567 to 666 s each on 16 vCPUs (AMD EPYC, Intel Xeon)."]}